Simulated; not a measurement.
{"formula": "Ba3(CO3)Cl4", "space_group": "Pnma", "property": "effective masses", "method": {"name": "r²SCAN without spin–orbit coupling or phonons, as the bare bands' conductivity masses, averaged over each edge's carriers at 300 K", "program": "The DFT code and BoltzTraP2 26.3.1", "known_error": "We have no test on bands as narrow as its holes', whose masses depend strongly on the functional, and whose real carriers often hop as small polarons, while in our tests the electrons' masses of 12 semiconductors were 8% off HSE06's."}, "notes": ["A carrier's mass is the harmonic mean over directions.", "The distance to the next band is the least at one k-point, among the states within 0.1 eV of the edge.", "Values are capped at 50 mₑ. A heavier mass is only rough, and the interpolation's noise can make it far too light.", "The remaining notes are on the crystal's structure and ground state.", "The gap in r²SCAN is typically 20 to 30% too narrow, by our tests."], "structure": {"cell": {"a": 8.411, "b": 9.557, "c": 12.472}, "sites": [["Ba", "4c", 0.045, 0.25, 0.0354], ["Ba", "8d", 0.0501, 0.5075, 0.3195], ["C", "4c", 0.2775, 0.25, 0.2887], ["O", "4c", 0.1403, 0.25, 0.2437], ["O", "8d", 0.1573, 0.6324, 0.8137], ["Cl", "4c", 0.1617, 0.25, 0.7965], ["Cl", "4c", 0.4514, 0.25, 0.0143], ["Cl", "8d", 0.1952, 0.5409, 0.08]], "relaxed_in": "r²SCAN", "starting_structure": "a calculated one from the Materials Project"}, "values": {"electron_mass_mₑ": 1.3, "electron_masses_by_direction_mₑ": {"along b": 1.0, "along c": 1.1, "along a": 2.7}, "electron_density_of_states_mass_mₑ": 1.9, "effective_density_of_conduction_states_at_300_K_per_cm3": 6.4e+19, "conduction_bottom_at": "Γ", "distance_to_the_next_conduction_band_eV": 0.19, "hole_mass_mₑ": 4.9, "hole_masses_by_direction_mₑ": {"along a": 1.6, "along b": "over 50", "along c": "over 50"}, "hole_density_of_states_mass_mₑ": 11, "effective_density_of_valence_states_at_300_K_per_cm3": 8.6e+20, "valence_top_at": "Γ", "distance_to_the_next_valence_band_eV": 0.0}, "ground_state": {"method": "r²SCAN", "program": "dft", "energy_above_hull_meV_per_atom": 0, "magnetic_order": "none"}, "notes_on_the_results": {"notes": ["Holes, whose edge lies at Γ: 1.63 mₑ along a, over 880 along b and over 880 along c, with a harmonic mean of 4.87. Their density-of-states mass, with all bands and valleys, is 10.5 mₑ. Two bands meet at the edge, to within 5 meV."]}, "run_times": {"this_property": ["r²SCAN single point with band energies, 7 runs (44 atoms, 12 k-points): from 8 s (bands at 2 k-points) to 3.0 min (bands at 320 k-points) on 16 vCPUs (AMD EPYC), summing to 9.7 min.", "BoltzTraP2, band interpolation and Boltzmann transport (44 atoms, 8 bands, 466 irreducible k-points): 7 s on 4 vCPUs (AMD EPYC).", "Together these used 2.6 vCPU-hours."]}}